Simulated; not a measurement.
{"material": "amorphous SiO₂/largely crystalline HfO₂ with an oxide layer of 75% Y and 25% Mo", "family": "dipole layers between amorphous silica and largely crystalline hafnia", "design": {"dopant": "Y", "codopant": "Mo", "share": 25}, "added_cations_1e14_per_cm2": {"Mo": 1.81, "Y": 5.44}, "method": "Learned potentials made this structure. NEP89 quenched the two films, and PET-MAD relaxed them, and then, with every mass set to 25 u, melted the middle of the stack at 5000 K, held it at 3200 K for 4.5 ps, cooled it to 1400 K in 9 ps and then to 100 K, and relaxed it. r²SCAN at 500 eV (PAW, Γ point, dipole correction) then relaxed it for up to 12 steps, towards 0.12 eV/Å. Atoms tagged 0 stayed where the potentials put them, and those tagged 2 moved as one body. The undoped stacks' and crystalline oxides' values were calculated beforehand in the DFT code, with the same PAW files. A threshold shift is the vacuum step of a blank, which is the same stack with a layer of HfO₂, less this stack's.", "check_against_measurements": "This method missed its check: for six elements, differences between mean shifts were 0.32 V off, where 0.25 was allowed and predicting no change gives 0.44. That supports a large change's direction, and not its size. The other quantities are unchecked. No measured shift was compared for Mo. Measured with Y alone, in other stacks: −0.14 V for 0.1 nm of its oxide, and −0.22 V for 0.7 nm (Zheng et al., IEEE Transactions on Electron Devices, 2022).", "limits": "There is no silicon channel, gate metal or fixed charge, and the layer was put at the interface by hand. The potentials have no explicit long-range electrostatics. PET-MAD's energies favour large dipoles more than r²SCAN's do, so it probably exaggerates differences between layers. The slab's free faces can set its gap. The melt's height is fixed by an assumed volume for each oxide, which the added thickness mostly repeats.", "note": "This is one small glass. Its step scatters from glass to glass by 0.6 to 1.2 V, depending on the layer, so only the mean of many is a prediction. A state's shares are as the DFT code divides it among the atoms, and another division would give other shares.", "zero_of_the_shifts": "The blank only adds HfO₂ to HfO₂, which should shift nothing, yet its vacuum step lies 0.26 ± 0.05 V from that of the stack with no layer, for an unknown cause. So the zero of these shifts is unsure by about that much, and those from the blank were mostly more negative than the measured ones.", "threshold_shift_of_all_cells_V": {"mean": -0.419, "standard_error": 0.08, "cells": 128, "mean_from_the_stack_with_no_layer": -0.154}, "r2SCAN": {"vacuum_step_hafnia_less_silica_eV": -1.497, "slab_gap_eV": 2.55, "highest_filled_state_shares": {"O": 0.95, "Si": 0.02, "Hf": 0.0, "Mo": 0.0, "Y": 0.02}, "lowest_empty_state_shares": {"O": 0.38, "Si": 0.0, "Hf": 0.05, "Mo": 0.56, "Y": 0.01}, "threshold_shift_V": -0.095, "largest_force_left_eV_per_angstrom": 0.109, "dopants": {"Mo": {"effective_coordination_number": 4.23, "oxygen_bond_angstrom": 1.8, "share_of_its_oxygens_on_Si": 0.0, "share_of_its_oxygens_on_Hf": 0.67}, "Y": {"effective_coordination_number": 5.02, "oxygen_bond_angstrom": 2.25, "share_of_its_oxygens_on_Si": 0.61, "share_of_its_oxygens_on_Hf": 0.35}}, "Si_O_Si_bridges": 41, "oxygens_on_one_Si": 14, "O_O_bonds": 0}, "structure_from_the_learned_potentials": {"cell_angstrom": [10.5, 10.5, 30.0], "elements": "O O O Si O Si O Si O O O Si Si O Si O Si O O Si O O O Si Si O O O Si Si O Si O Si O Si O Si O Si O O Si O Si O O O O Si O O O O O O O O O O Si O Si O Si O O O O O Si O O O O O Hf O Hf Hf Hf Hf O O O O Hf O O Hf O O Hf O O Hf O O Hf O O O Hf O O O O Hf O Hf Hf O O O Hf O Hf O Hf O Hf O O Hf O O O O O O O O O O Hf Hf O Hf O Hf O O Hf O Mo O Y O O O O O Y Mo O O Y Y O Y O O O O O O Y", "tags": "00010110010111000001011011011100011010101001101101001010110000110101000111112111221121212222221222112111212122122211121211122221211211212212211211111111111111111111111", "positions_angstrom": [[5.747, 2.725, 7.825], [1.735, 3.892, 5.856], [0.318, 4.396, 8.003], [6.442, 2.843, 9.281], [6.294, 5.914, 7.685], [4.154, 5.86, 15.082], [5.51, 4.909, 12.195], [0.259, 4.372, 6.375], [9.318, 0.576, 5.594], [8.926, 4.398, 12.806], [5.131, 6.697, 5.589], [1.68, 6.388, 13.669], [0.595, 5.346, 9.324], [3.58, 2.97, 12.32], [8.843, 1.992, 6.255], [10.344, 5.91, 5.972], [7.461, 5.685, 8.787], [9.013, 8.357, 6.234], [1.593, 8.544, 7.958], [6.826, 8.178, 10.692], [6.5, 4.325, 5.634], [5.31, 8.729, 10.268], [0.709, 6.947, 14.879], [5.953, 2.95, 6.236], [1.668, 7.526, 9.245], [6.686, 7.824, 12.245], [3.918, 0.04, 8.821], [0.026, 4.426, 10.516], [10.424, 4.275, 12.159], [4.096, 8.923, 9.194], [9.634, 3.344, 5.765], [9.035, 6.769, 6.436], [1.346, 0.962, 8.627], [5.039, 3.412, 11.898], [5.736, 10.333, 13.148], [6.416, 5.857, 6.056], [0.161, 6.984, 9.632], [2.049, 9.017, 6.476], [7.178, 1.479, 9.778], [10.226, 0.905, 8.658], [7.207, 6.727, 10.016], [4.352, 7.884, 7.928], [3.193, 3.701, 6.584], [2.153, 5.938, 9.152], [2.725, 7.476, 17.359], [0.735, 9.336, 5.618], [2.814, 8.362, 10.088], [2.732, 5.357, 14.396], [9.304, 1.963, 7.824], [6.695, 1.071, 13.222], [8.743, 6.346, 8.009], [9.842, 10.011, 7.931], [0.516, 2.837, 12.658], [4.4, 3.028, 5.671], [7.804, 9.439, 10.385], [3.531, 5.275, 7.065], [5.257, 3.165, 10.289], [6.115, 2.471, 12.702], [7.236, 1.981, 5.92], [2.794, 10.474, 6.583], [9.833, 9.723, 6.331], [7.792, 6.409, 5.481], [8.156, 0.515, 10.65], [8.08, 0.865, 12.251], [3.943, 6.858, 6.691], [9.68, 0.829, 10.178], [7.516, 4.09, 9.104], [0.834, 5.555, 12.608], [2.828, 7.73, 5.878], [3.059, 2.506, 7.706], [2.815, 0.906, 7.936], [5.717, 2.014, 16.929], [2.054, 2.948, 20.779], [1.938, 3.87, 17.179], [7.138, 9.583, 15.971], [9.478, 9.213, 14.251], [0.47, 5.668, 24.089], [9.539, 8.618, 16.97], [7.38, 1.018, 16.798], [0.456, 1.486, 20.317], [2.222, 8.332, 22.984], [7.469, 5.668, 24.089], [9.365, 0.21, 20.404], [2.824, 1.913, 15.844], [7.471, 6.92, 22.505], [1.647, 6.371, 17.894], [9.22, 8.331, 22.987], [5.786, 2.225, 20.75], [7.468, 4.196, 22.701], [5.717, 3.081, 22.991], [0.469, 9.447, 22.701], [9.218, 4.52, 24.516], [7.471, 0.416, 24.095], [7.468, 1.67, 22.513], [9.269, 1.508, 16.564], [0.47, 0.415, 24.095], [5.724, 9.769, 24.516], [2.22, 4.518, 24.518], [0.816, 2.0, 16.669], [2.458, 5.759, 20.4], [7.472, 9.449, 22.698], [5.52, 5.805, 19.93], [7.145, 6.881, 20.357], [2.304, 8.268, 20.876], [5.715, 1.712, 24.467], [4.025, 0.332, 18.993], [2.218, 6.96, 24.456], [0.674, 7.048, 20.395], [5.72, 6.963, 24.458], [3.968, 5.668, 24.087], [4.082, 3.044, 16.858], [3.966, 4.195, 22.698], [9.218, 9.767, 24.519], [9.221, 1.71, 24.467], [2.355, 9.729, 19.068], [9.203, 7.875, 20.795], [3.858, 1.743, 20.303], [2.217, 1.708, 24.469], [9.032, 9.131, 19.029], [5.717, 4.522, 24.513], [1.902, 4.28, 19.181], [7.863, 2.728, 18.674], [1.106, 0.718, 18.355], [2.218, 3.078, 22.994], [0.469, 6.92, 22.503], [3.97, 6.921, 22.503], [2.222, 9.766, 24.514], [7.546, 0.139, 18.683], [9.222, 6.961, 24.461], [2.918, 10.204, 13.574], [9.205, 2.766, 20.847], [0.469, 1.668, 22.512], [2.129, 0.424, 20.704], [8.073, 5.053, 20.157], [9.218, 3.08, 22.992], [4.073, 6.996, 20.407], [3.967, 1.669, 22.511], [5.722, 8.332, 22.984], [0.065, 5.214, 19.741], [3.972, 0.415, 24.094], [3.974, 9.448, 22.7], [7.646, 7.785, 18.728], [7.634, 1.485, 20.305], [0.47, 4.195, 22.701], [9.025, 4.112, 19.034], [5.69, 8.211, 20.92], [9.446, 2.137, 14.128], [2.127, 8.909, 16.871], [3.588, 7.965, 18.663], [2.407, 7.718, 13.175], [9.027, 4.976, 17.518], [0.056, 3.471, 15.432], [2.418, 1.802, 13.614], [8.504, 8.519, 15.526], [0.5, 8.604, 19.134], [8.054, 6.871, 15.079], [0.407, 5.351, 16.3], [7.05, 5.872, 13.161], [3.739, 3.238, 18.883], [1.372, 9.243, 14.745], [7.394, 1.4, 14.659], [4.783, 4.526, 15.73], [0.163, 2.963, 18.755], [3.707, 6.857, 16.279], [5.108, 6.767, 14.156], [0.663, 0.879, 14.87], [4.451, 8.654, 12.912]]}, "structure_after_r2SCAN": {"cell_angstrom": [10.5, 10.5, 30.0], "elements": "O O O Si O Si O Si O O O Si Si O Si O Si O O Si O O O Si Si O O O Si Si O Si O Si O Si O Si O Si O O Si O Si O O O O Si O O O O O O O O O O Si O Si O Si O O O O O Si O O O O O Hf O Hf Hf Hf Hf O O O O Hf O O Hf O O Hf O O Hf O O Hf O O O Hf O O O O Hf O Hf Hf O O O Hf O Hf O Hf O Hf O O Hf O O O O O O O O O O Hf Hf O Hf O Hf O O Hf O Mo O Y O O O O O Y Mo O O Y Y O Y O O O O O O Y", "tags": "00010110010111000001011011011100011010101001101101001010110000110101000111112111221121212222221222112111212122122211121211122221211211212212211211111111111111111111111", "positions_angstrom": [[5.747, 2.725, 7.825], [1.735, 3.892, 5.856], [0.318, 4.396, 8.003], [6.422, 2.867, 9.283], [6.294, 5.914, 7.685], [4.184, 6.138, 15.052], [5.766, 5.029, 12.034], [0.259, 4.372, 6.375], [9.318, 0.576, 5.594], [9.009, 4.548, 12.845], [5.131, 6.697, 5.589], [1.664, 6.636, 13.579], [0.593, 5.377, 9.3], [3.638, 3.355, 12.406], [8.843, 1.992, 6.255], [10.344, 5.91, 5.972], [7.461, 5.685, 8.787], [9.013, 8.357, 6.234], [1.593, 8.544, 7.958], [6.861, 8.229, 10.647], [6.5, 4.325, 5.634], [5.324, 8.76, 10.251], [0.601, 7.235, 14.679], [5.953, 2.95, 6.236], [1.68, 7.54, 9.245], [6.774, 7.959, 12.212], [3.918, 0.04, 8.821], [0.006, 4.495, 10.505], [10.478, 4.407, 12.146], [4.102, 8.927, 9.183], [9.634, 3.344, 5.765], [9.035, 6.769, 6.436], [1.346, 0.962, 8.627], [5.111, 3.587, 11.863], [5.775, 10.453, 13.198], [6.416, 5.857, 6.056], [0.168, 7.015, 9.62], [2.049, 9.017, 6.476], [7.164, 1.508, 9.763], [10.226, 0.905, 8.658], [7.22, 6.778, 9.98], [4.352, 7.884, 7.928], [3.193, 3.701, 6.584], [2.157, 5.952, 9.141], [2.907, 7.818, 17.247], [0.735, 9.336, 5.618], [2.824, 8.374, 10.083], [2.647, 5.718, 14.549], [9.304, 1.963, 7.824], [6.736, 1.196, 13.193], [8.743, 6.346, 8.009], [9.842, 10.011, 7.931], [0.571, 2.968, 12.62], [4.4, 3.028, 5.671], [7.82, 9.495, 10.311], [3.531, 5.275, 7.065], [5.218, 3.198, 10.27], [6.111, 2.559, 12.649], [7.236, 1.981, 5.92], [2.794, 10.474, 6.583], [9.833, 9.723, 6.331], [7.792, 6.409, 5.481], [8.158, 0.561, 10.626], [8.084, 0.942, 12.211], [3.943, 6.858, 6.691], [9.694, 0.856, 10.179], [7.516, 4.09, 9.104], [0.945, 5.666, 12.54], [2.828, 7.73, 5.878], [3.059, 2.506, 7.706], [2.815, 0.906, 7.936], [5.842, 2.348, 16.878], [2.186, 3.349, 20.705], [2.053, 4.091, 17.101], [7.18, 9.834, 15.988], [9.449, 9.541, 14.185], [0.596, 6.08, 24.018], [9.656, 8.941, 16.881], [7.448, 1.279, 16.725], [0.569, 1.881, 20.266], [2.347, 8.744, 22.914], [7.595, 6.08, 24.018], [9.5, 0.6, 20.339], [2.925, 2.133, 15.778], [7.596, 7.333, 22.435], [1.904, 6.612, 17.696], [9.345, 8.744, 22.916], [5.906, 2.579, 20.661], [7.594, 4.609, 22.631], [5.842, 3.493, 22.92], [0.594, 9.859, 22.631], [9.344, 4.932, 24.446], [7.597, 0.828, 24.024], [7.593, 2.082, 22.443], [9.334, 1.775, 16.499], [0.595, 0.827, 24.025], [5.85, 10.181, 24.446], [2.345, 4.93, 24.448], [0.915, 2.265, 16.597], [2.595, 6.165, 20.288], [7.598, 9.861, 22.627], [5.649, 6.211, 19.878], [7.282, 7.286, 20.283], [2.426, 8.672, 20.809], [5.84, 2.125, 24.397], [4.078, 0.763, 18.843], [2.343, 7.373, 24.386], [0.802, 7.413, 20.351], [5.845, 7.375, 24.388], [4.094, 6.08, 24.016], [4.158, 3.291, 16.797], [4.092, 4.607, 22.628], [9.343, 10.179, 24.449], [9.347, 2.123, 24.397], [2.45, 10.097, 19.01], [9.334, 8.291, 20.729], [3.975, 2.134, 20.216], [2.342, 2.12, 24.399], [9.194, 9.51, 18.944], [5.842, 4.934, 24.442], [2.039, 4.66, 19.077], [7.983, 3.134, 18.609], [1.126, 1.016, 18.31], [2.343, 3.49, 22.923], [0.595, 7.332, 22.433], [4.095, 7.333, 22.433], [2.348, 10.178, 24.444], [7.671, 0.508, 18.641], [9.348, 7.373, 24.39], [2.931, 10.404, 13.45], [9.332, 3.172, 20.779], [0.595, 2.08, 22.441], [2.252, 0.806, 20.631], [8.216, 5.478, 20.038], [9.343, 3.492, 22.922], [4.205, 7.403, 20.33], [4.092, 2.081, 22.441], [5.848, 8.744, 22.914], [0.221, 5.603, 19.658], [4.097, 0.827, 24.024], [4.1, 9.86, 22.63], [7.789, 8.189, 18.658], [7.761, 1.88, 20.222], [0.595, 4.607, 22.631], [9.17, 4.489, 18.949], [5.817, 8.624, 20.846], [9.503, 2.337, 14.116], [2.226, 9.184, 16.704], [3.686, 8.36, 18.584], [2.432, 7.914, 13.049], [9.24, 5.323, 17.421], [0.143, 3.71, 15.371], [2.488, 2.002, 13.546], [8.547, 8.798, 15.489], [0.646, 8.88, 19.014], [8.048, 7.163, 15.043], [0.604, 5.612, 16.147], [7.133, 6.053, 13.169], [3.877, 3.626, 18.814], [1.366, 9.488, 14.633], [7.448, 1.599, 14.604], [4.799, 4.782, 15.659], [0.295, 3.33, 18.701], [3.992, 7.249, 16.22], [5.08, 6.899, 13.963], [0.747, 1.118, 14.836], [4.472, 8.826, 12.824]]}, "run_times": ["melt and quench of 2 cells with the learned potential PET-MAD, 64 runs (167 atoms): 3,238 to 5,527 s each on 4 vCPUs (AMD EPYC, Intel Xeon).", "r²SCAN relaxation, 128 runs (167 atoms): 131 to 953 s each on 16 vCPUs (AMD EPYC, Intel Xeon).", "HSE06 single point, 4 runs (167 atoms): 482 to 805 s each on 16 vCPUs (AMD EPYC, Intel Xeon)."]}